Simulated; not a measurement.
{"formula": "CuH", "space_group": "P6_3mc", "property": "the elastic constants, and the bulk, shear and Young's moduli", "method": {"name": "small strains, starting from the crystal as relaxed in MS2", "program": "VASP 6.6.1", "run_in": "MS2", "as_run": ["VASP strained the relaxed crystal, in MS2."], "in_general": "The cell is strained slightly along each independent direction, its atoms are relaxed, and the elastic constants are read from the stresses, in the ground state's own method and magnetic order. The moduli are Hill's means for a dense polycrystal at 0 K. They say how a perfect crystal gives at first, and nothing of when it yields or breaks. Our DFT code, VASP or ABINIT gives the forces and stresses, and our own scripts fit the constants to them. Outside our DFT code they also relax the atoms, and they correct VASP's stress for its cutoff."}, "notes": ["VASP strained the relaxed crystal, in MS2."], "structure": {"cell": {"a": 2.816, "c": 4.528}, "sites": [["Cu", "2b", "1/3", "2/3", 0], ["H", "2b", "1/3", "2/3", 0.3794]], "relaxed_in": "MS2", "starting_structure": "a measured one from the Crystallography Open Database"}, "values": {"bulk_modulus_in_GPa": 121, "shear_modulus_in_GPa": 34, "Young's_modulus_in_GPa": 93}, "notes_on_the_results": {"notes": ["Elastic constants in GPa (atoms relaxed under strains of about 1%, x along a and y in the plane of a and b): C₁₁ = 166, C₁₂ = 99.2, C₁₃ = 98.7, C₃₃ = 169, C₄₄ = 34.2.", "A polycrystal, by Hill's mean: bulk modulus 121 GPa, shear modulus 33.9 GPa, Young's modulus 93.0 GPa, Poisson's ratio 0.37."]}, "run_times": {"this_calculation": ["The learned potential PET-OMat, finite-difference Hessian to precondition DFT's relaxation, 4 runs (4 atoms): 10 to 11 s each on 4 vCPUs (AMD EPYC), summing to 43 s.", "VASP, MS2 relaxation in a fixed cell for the elastic constants, 2 runs (4 atoms, 2,025 k-points, 3 steps): 2.1 to 2.3 min each on 4 vCPUs.", "VASP, MS2 relaxation in a fixed cell for the elastic constants, 2 runs (4 atoms, 2,025 k-points): 6.0 min (5 steps) and 9.8 min (4 steps) on 16 vCPUs (AMD EPYC).", "Together these used 4.5 vCPU-hours."]}}